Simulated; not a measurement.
{"formula": "NdRhO3", "space_group": "Pnma", "property": "Bader charges", "method": {"name": "r²SCAN, with Bader's analysis of the density", "program": "our DFT code", "known_error": "In our tests on ten compounds of lanthanides with 4f in the core, our DFT code's charge on the lanthanide was 0.03 to 0.08 e higher than VASP's, and no other element's differed by more."}, "notes": ["A Bader charge is not an oxidation state: in a salt it's usually smaller, and in an alloy it also counts how the atoms share the space.", "Our own script averages the atoms' charges, and gives any maximum of the density on a bond between two like atoms of a non-metal or metalloid to those atoms.", "The remaining notes are on the crystal's structure and ground state.", "Nd is calculated as trivalent, with its 4f electrons held in the core, so their moment and levels are left out. Its PAW file is pslibrary's, regenerated with an added f projector that was set by agreement with VASP."], "caution": "The crystal's structure or ground state is in some doubt; see the notes after the results.", "structure": {"cell": {"a": 5.825, "b": 7.792, "c": 5.367}, "sites": [["Nd", "4c", 0.0759, 0.25, 0.4755], ["Rh", "4a", 0, 0, 0], ["O", "4c", 0.4667, 0.25, 0.6086], ["O", "8d", 0.1965, 0.5525, 0.6859]], "relaxed_in": "r²SCAN", "starting_structure": "a measured one from the Crystallography Open Database"}, "values": {"mean_charges_e": {"Nd": 2.22, "Rh": 1.3, "O": -1.17}, "mean_basin_volumes_Å3": {"Nd": 15.3, "Rh": 11.7, "O": 11.3}}, "ground_state": {"method": "r²SCAN", "program": "our DFT code", "energy_above_hull_meV_per_atom": 0, "magnetic_order_without_4f_moments": "none"}, "notes_on_the_results": {"notes": ["The remaining notes are on the crystal's structure and ground state.", "In our tests on compounds of Rh, Ir, Pd, Pt or Au with oxygen or a halogen, so narrow a gap in r²SCAN was typically 45 to 65% narrower than HSE06's, which may itself be too wide."]}, "run_times": {"this_property": ["Our DFT code, r²SCAN single point with Bader charges (20 atoms, 160 k-points): 37 s on 4 vCPUs (AMD EPYC)."]}}